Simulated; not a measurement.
{"material": "amorphous SiO₂/largely crystalline HfO₂ with an oxide layer of 75% Y and 25% Sr", "family": "dipole layers between amorphous silica and largely crystalline hafnia", "design": {"dopant": "Sr", "codopant": "Y", "share": 75}, "added_cations_1e14_per_cm2": {"Sr": 1.81, "Y": 5.44}, "method": "Learned potentials made this structure. NEP89 quenched the two films, and PET-MAD relaxed them, and then, with every mass set to 25 u, melted the middle of the stack at 5000 K, held it at 3200 K for 4.5 ps, cooled it to 1400 K in 9 ps and then to 100 K, and relaxed it. r²SCAN at 500 eV (PAW, Γ point, dipole correction) then relaxed it for up to 12 steps, towards 0.12 eV/Å. Atoms tagged 0 stayed where the potentials put them, and those tagged 2 moved as one body. The undoped stacks' and crystalline oxides' values were calculated beforehand in the DFT code, with the same PAW files. A threshold shift is the vacuum step of a blank, which is the same stack with a layer of HfO₂, less this stack's.", "check_against_measurements": "This method missed its check: for six elements, differences between mean shifts were 0.32 V off, where 0.25 was allowed and predicting no change gives 0.44. That supports a large change's direction, and not its size. The other quantities are unchecked. Measured with Sr alone, in other stacks: the most negative of five caps of unknown dose (Kirsch et al., Applied Physics Letters, 2008), whose shifts were 0.25 to 0.6 V in size (Sivasubramani et al., VLSI Symposium 2007). Measured with Y alone, in other stacks: −0.14 V for 0.1 nm of its oxide, and −0.22 V for 0.7 nm (Zheng et al., IEEE Transactions on Electron Devices, 2022).", "limits": "There is no silicon channel, gate metal or fixed charge, and the layer was put at the interface by hand. The potentials have no explicit long-range electrostatics. PET-MAD's energies favour large dipoles more than r²SCAN's do, so it probably exaggerates differences between layers. The slab's free faces can set its gap. The melt's height is fixed by an assumed volume for each oxide, which the added thickness mostly repeats.", "note": "This is one small glass. Its step scatters from glass to glass by 0.6 to 1.2 V, depending on the layer, so only the mean of many is a prediction. A state's shares are as the DFT code divides it among the atoms, and another division would give other shares.", "zero_of_the_shifts": "The blank only adds HfO₂ to HfO₂, which should shift nothing, yet its vacuum step lies 0.26 ± 0.05 V from that of the stack with no layer, for an unknown cause. So the zero of these shifts is unsure by about that much, and those from the blank were mostly more negative than the measured ones.", "threshold_shift_of_all_cells_V": {"mean": -0.587, "standard_error": 0.08, "cells": 128, "mean_from_the_stack_with_no_layer": -0.322}, "r2SCAN": {"vacuum_step_hafnia_less_silica_eV": 0.365, "slab_gap_eV": 3.282, "highest_filled_state_shares": {"O": 0.94, "Si": 0.0, "Hf": 0.02, "Y": 0.02, "Sr": 0.01}, "lowest_empty_state_shares": {"O": 0.67, "Si": 0.31, "Hf": 0.0, "Y": 0.01, "Sr": 0.01}, "threshold_shift_V": -1.748, "largest_force_left_eV_per_angstrom": 0.253, "dopants": {"Sr": {"effective_coordination_number": 4.28, "oxygen_bond_angstrom": 2.474, "share_of_its_oxygens_on_Si": 0.5, "share_of_its_oxygens_on_Hf": 0.6}, "Y": {"effective_coordination_number": 5.68, "oxygen_bond_angstrom": 2.263, "share_of_its_oxygens_on_Si": 0.25, "share_of_its_oxygens_on_Hf": 0.71}}, "Si_O_Si_bridges": 42, "oxygens_on_one_Si": 11, "O_O_bonds": 0}, "structure_from_the_learned_potentials": {"cell_angstrom": [10.5, 10.5, 29.0], "elements": "O O O O O O O O Si O Si O O O Si O Si O O Si O Si O O Si Si Si O O O Si O O O Si O Si O O O Si O O O O O O O O Si Si Si Si O Si O O O O Si O O Si O Si O Si O O O Si Si Hf O O Hf Hf O O O O Hf O O O O O Hf O Hf O O O O Hf O O Hf O Hf O Hf O O O O O O Hf O O O O Hf Hf Hf O Hf O O Hf O O O Hf O Hf O O O Hf Hf O O Hf O Hf O O O Hf O Hf O Y O Y O Y Y O O O Y Sr O Y O O O O Sr O", "tags": "0010101011011011001010000001111001010101011010001010001011110011101010112121222212122121111211212112121222112222121121221121221221221121111212111111111111111111111", "positions_angstrom": [[5.346, 7.885, 5.399], [6.791, 5.822, 5.8], [7.514, 9.436, 14.175], [0.037, 2.566, 6.615], [4.993, 5.85, 11.039], [3.437, 4.273, 8.034], [6.765, 1.965, 15.056], [1.665, 0.792, 5.647], [4.372, 7.352, 11.438], [2.749, 1.878, 15.181], [1.586, 2.216, 6.409], [7.316, 4.937, 9.897], [0.376, 8.709, 11.042], [2.336, 8.826, 7.146], [7.347, 10.272, 9.32], [2.033, 3.022, 10.201], [7.77, 0.373, 6.248], [4.191, 5.452, 5.776], [6.949, 4.898, 12.562], [1.474, 7.513, 7.622], [6.297, 0.735, 10.225], [8.383, 5.905, 6.069], [7.542, 0.557, 7.843], [5.347, 9.317, 7.596], [9.937, 8.491, 5.859], [5.214, 8.133, 8.71], [2.143, 9.734, 5.784], [9.972, 3.843, 12.229], [5.173, 8.063, 12.614], [4.283, 8.13, 9.976], [10.116, 10.16, 11.106], [5.153, 6.782, 7.795], [8.458, 3.424, 7.935], [2.349, 4.406, 14.303], [2.932, 2.97, 8.849], [1.854, 2.324, 12.724], [5.375, 6.476, 6.198], [9.324, 0.86, 14.93], [8.534, 5.994, 7.694], [2.742, 7.374, 11.694], [9.028, 3.075, 6.437], [4.416, 2.334, 9.091], [9.948, 4.76, 9.595], [8.937, 9.77, 5.949], [0.61, 6.151, 11.456], [9.098, 7.178, 5.323], [3.725, 9.862, 5.343], [1.899, 6.135, 6.842], [8.871, 10.29, 10.019], [8.52, 4.809, 8.805], [9.03, 9.995, 14.135], [2.922, 4.879, 6.603], [5.168, 9.394, 5.967], [10.449, 7.977, 7.314], [10.211, 7.423, 15.23], [0.84, 8.941, 5.08], [6.743, 8.728, 9.354], [0.89, 0.714, 10.875], [9.412, 10.426, 12.536], [2.123, 1.718, 11.273], [6.382, 10.398, 5.534], [2.355, 1.893, 7.796], [1.388, 7.468, 10.82], [3.7, 1.194, 11.192], [5.071, 1.805, 10.444], [8.192, 1.866, 5.74], [2.826, 2.899, 13.926], [2.261, 3.598, 5.811], [1.624, 7.257, 9.224], [8.988, 4.465, 5.585], [10.379, 4.811, 11.11], [6.216, 4.754, 11.157], [3.915, 2.372, 23.495], [6.8, 9.162, 18.22], [2.626, 4.125, 23.865], [5.442, 7.612, 18.508], [1.25, 4.124, 22.395], [0.128, 9.374, 22.098], [7.908, 5.867, 21.904], [7.902, 9.369, 21.904], [1.589, 2.228, 18.356], [3.912, 9.372, 23.495], [9.208, 7.446, 19.762], [5.381, 5.873, 22.097], [5.066, 7.622, 23.916], [6.786, 4.076, 20.246], [2.654, 9.372, 21.912], [7.919, 5.837, 19.821], [1.513, 4.092, 20.248], [5.488, 8.845, 14.562], [4.363, 2.277, 17.56], [7.872, 7.621, 23.856], [9.535, 9.554, 18.374], [6.778, 6.0, 18.196], [1.249, 7.625, 22.396], [9.862, 7.427, 16.797], [2.621, 0.622, 23.866], [2.964, 9.345, 19.762], [4.055, 7.541, 20.022], [3.918, 5.872, 23.493], [6.797, 0.639, 20.144], [6.501, 4.123, 22.39], [1.524, 9.473, 18.237], [10.312, 7.625, 23.92], [5.068, 4.122, 23.917], [2.624, 7.625, 23.868], [9.576, 2.154, 18.266], [3.96, 4.151, 19.683], [9.16, 9.372, 23.487], [2.658, 5.876, 21.911], [0.13, 2.374, 22.099], [5.376, 9.374, 22.1], [1.226, 5.878, 18.334], [9.162, 2.373, 23.488], [4.908, 2.229, 15.484], [0.215, 0.605, 18.893], [5.064, 0.623, 23.919], [2.984, 2.379, 19.784], [7.871, 0.625, 23.852], [10.311, 0.623, 23.916], [0.216, 7.797, 18.513], [3.98, 6.15, 17.83], [7.874, 4.125, 23.865], [6.7, 7.626, 20.268], [6.494, 0.624, 22.387], [7.904, 2.381, 21.904], [8.062, 9.382, 19.773], [0.133, 5.875, 22.104], [10.315, 4.121, 23.918], [1.569, 0.564, 20.347], [1.247, 0.624, 22.394], [9.162, 5.871, 23.49], [9.223, 4.339, 19.437], [8.518, 3.891, 14.695], [6.496, 7.624, 22.386], [3.568, 8.239, 14.933], [2.794, 5.88, 19.699], [4.02, 0.646, 19.825], [1.527, 7.682, 20.213], [2.656, 2.37, 21.913], [0.392, 3.937, 18.373], [5.378, 2.374, 22.099], [8.07, 2.364, 19.752], [7.017, 2.401, 18.022], [5.456, 4.175, 18.064], [10.208, 8.93, 14.596], [5.522, 0.495, 18.183], [9.144, 6.467, 14.46], [8.562, 2.385, 16.229], [7.082, 5.509, 14.668], [4.409, 2.843, 13.59], [9.277, 0.667, 20.276], [10.466, 3.902, 16.474], [3.445, 6.203, 15.57], [2.545, 10.092, 15.963], [1.145, 6.655, 15.1], [0.087, 4.698, 14.484], [4.162, 9.182, 18.079], [4.978, 0.055, 15.668], [5.29, 4.36, 15.832], [5.874, 7.187, 15.528], [7.756, 2.4, 12.951], [5.78, 3.135, 11.115]]}, "structure_after_r2SCAN": {"cell_angstrom": [10.5, 10.5, 29.0], "elements": "O O O O O O O O Si O Si O O O Si O Si O O Si O Si O O Si Si Si O O O Si O O O Si O Si O O O Si O O O O O O O O Si Si Si Si O Si O O O O Si O O Si O Si O Si O O O Si Si Hf O O Hf Hf O O O O Hf O O O O O Hf O Hf O O O O Hf O O Hf O Hf O Hf O O O O O O Hf O O O O Hf Hf Hf O Hf O O Hf O O O Hf O Hf O O O Hf Hf O O Hf O Hf O O O Hf O Hf O Y O Y O Y Y O O O Y Sr O Y O O O O Sr O", "tags": "0010101011011011001010000001111001010101011010001010001011110011101010112121222212122121111211212112121222112222121121221121221221221121111212111111111111111111111", "positions_angstrom": [[5.346, 7.885, 5.399], [6.791, 5.822, 5.8], [7.889, 8.607, 14.129], [0.037, 2.566, 6.615], [5.014, 5.752, 11.019], [3.437, 4.273, 8.034], [7.201, 1.017, 14.571], [1.665, 0.792, 5.647], [4.438, 7.266, 11.412], [3.221, 1.159, 14.925], [1.586, 2.216, 6.409], [7.378, 4.909, 9.945], [0.392, 8.53, 10.953], [2.336, 8.826, 7.146], [7.363, 10.226, 9.306], [2.021, 2.965, 10.203], [7.77, 0.373, 6.248], [4.191, 5.452, 5.776], [6.941, 4.698, 12.616], [1.474, 7.513, 7.622], [6.312, 0.694, 10.192], [8.383, 5.905, 6.069], [7.542, 0.557, 7.843], [5.347, 9.317, 7.596], [9.937, 8.491, 5.859], [5.214, 8.133, 8.71], [2.143, 9.734, 5.784], [10.19, 3.456, 11.864], [5.377, 7.954, 12.479], [4.305, 8.093, 9.976], [10.138, 9.972, 11.09], [5.153, 6.782, 7.795], [8.458, 3.424, 7.935], [2.916, 3.777, 14.292], [2.932, 2.97, 8.849], [2.014, 2.043, 12.712], [5.375, 6.476, 6.198], [9.847, -0.176, 15.154], [8.534, 5.994, 7.694], [2.812, 7.332, 11.686], [9.028, 3.075, 6.437], [4.422, 2.324, 9.025], [10.01, 4.8, 9.46], [8.937, 9.77, 5.949], [0.817, 5.916, 11.364], [9.098, 7.178, 5.323], [3.725, 9.862, 5.343], [1.899, 6.135, 6.842], [8.868, 10.223, 10.041], [8.52, 4.809, 8.805], [9.353, 9.277, 14.052], [2.922, 4.879, 6.603], [5.168, 9.394, 5.967], [10.449, 7.977, 7.314], [10.585, 6.671, 14.762], [0.84, 8.941, 5.08], [6.758, 8.69, 9.316], [0.866, 0.578, 10.82], [9.506, 10.118, 12.561], [2.111, 1.564, 11.185], [6.382, 10.398, 5.534], [2.355, 1.893, 7.796], [1.463, 7.33, 10.8], [3.667, 1.048, 10.989], [5.062, 1.751, 10.37], [8.192, 1.866, 5.74], [3.277, 2.294, 13.794], [2.261, 3.598, 5.811], [1.7, 7.199, 9.191], [8.988, 4.465, 5.585], [10.554, 4.618, 10.926], [6.252, 4.677, 11.187], [4.39, 1.448, 23.044], [7.286, 8.293, 17.774], [3.101, 3.201, 23.414], [5.956, 6.711, 17.979], [1.724, 3.2, 21.944], [0.602, 8.45, 21.647], [8.382, 4.943, 21.453], [8.376, 8.445, 21.452], [2.04, 1.306, 17.863], [4.387, 8.448, 23.044], [9.704, 6.519, 19.321], [5.855, 4.949, 21.646], [5.541, 6.698, 23.465], [7.269, 3.172, 19.789], [3.128, 8.448, 21.461], [8.419, 4.948, 19.38], [1.957, 3.183, 19.761], [5.853, 8.167, 14.49], [4.778, 1.439, 17.307], [8.346, 6.696, 23.405], [10.016, 8.623, 17.99], [7.353, 5.071, 17.675], [1.724, 6.701, 21.945], [10.261, 6.648, 16.332], [3.096, -0.302, 23.415], [3.434, 8.4, 19.328], [4.537, 6.627, 19.566], [4.392, 4.948, 23.042], [7.265, -0.274, 19.72], [6.976, 3.199, 21.939], [1.99, 8.54, 17.78], [10.787, 6.7, 23.469], [5.543, 3.198, 23.466], [3.098, 6.701, 23.417], [10.031, 1.301, 17.863], [4.42, 3.234, 19.391], [9.635, 8.448, 23.036], [3.132, 4.952, 21.46], [0.605, 1.45, 21.648], [5.851, 8.45, 21.649], [1.766, 5.0, 17.778], [9.637, 1.449, 23.037], [5.413, 1.444, 15.209], [0.656, -0.294, 18.437], [5.538, -0.301, 23.468], [3.447, 1.453, 19.304], [8.345, -0.299, 23.401], [10.785, -0.301, 23.465], [0.688, 6.889, 18.066], [4.496, 5.156, 17.502], [8.348, 3.201, 23.414], [7.179, 6.699, 19.784], [6.968, -0.3, 21.936], [8.379, 1.457, 21.453], [8.533, 8.463, 19.338], [0.608, 4.951, 21.652], [10.79, 3.197, 23.467], [2.013, -0.348, 19.877], [1.722, -0.3, 21.943], [9.637, 4.947, 23.039], [9.715, 3.471, 18.994], [8.858, 3.156, 14.332], [6.971, 6.7, 21.935], [3.92, 7.529, 14.713], [3.288, 4.971, 19.28], [4.466, -0.294, 19.432], [1.992, 6.749, 19.756], [3.13, 1.446, 21.462], [0.865, 3.034, 17.935], [5.852, 1.45, 21.648], [8.541, 1.445, 19.329], [7.449, 1.464, 17.609], [5.95, 3.276, 17.83], [10.561, 8.138, 14.042], [5.961, -0.408, 17.836], [9.54, 5.672, 14.035], [8.937, 1.607, 15.862], [7.541, 4.883, 14.784], [4.818, 2.116, 13.307], [9.738, -0.237, 19.829], [10.86, 3.055, 16.036], [3.619, 5.565, 15.454], [2.831, 9.406, 15.614], [1.52, 5.929, 14.625], [0.481, 3.906, 14.108], [4.636, 8.258, 17.653], [5.354, -0.678, 15.494], [6.026, 3.378, 15.596], [6.176, 6.523, 15.604], [7.719, 2.077, 12.585], [5.769, 3.095, 10.993]]}, "run_times": ["melt and quench of 2 cells with the learned potential PET-MAD, 64 runs (163 atoms): 2,223 to 6,086 s each on 4 vCPUs (AMD EPYC, Intel Xeon).", "r²SCAN relaxation, 128 runs (163 atoms): 107 to 1,267 s each on 16 vCPUs (AMD EPYC, Intel Xeon).", "HSE06 single point, 4 runs (163 atoms): 440 to 743 s each on 16 vCPUs (AMD EPYC)."]}